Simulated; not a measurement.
{"formula": "KNdGeS4", "space_group": "P2_1", "property": "orbital make-up of the electronic states", "method": {"name": "r²SCAN+rVV10, with Löwdin's projections of the states", "program": "our DFT code", "known_error": "In our tests on 61 crystals, our DFT code and VASP agreed within 0.05 eV on a centre and 1 point on a share nine times in ten, but another choice of orbitals often changes a share by 10 to 60% of itself, and typically moves a centre by 0.1 eV, or by 0.3 for an early metal's d and 0.7 for a metal's p."}, "notes": ["Our DFT code projects the states on free atoms' orbitals, made orthogonal by Löwdin's method, and our own script averages over energy, so counts and shares are approximate.", "A shell's centre is the mean energy of the middle 80% of its filled states, over all its element's atoms, and its marks are the means around their 10% and 90% points. Its count includes its share of the bonds, so a formally empty shell has one too.", "Energies are from the valence-band top, and states are counted down to −17 eV. A shell may have gaps between its marks, so its centre is a mean and needn't be a level. Weight in a distant band can pull a mark far out, and the centre too.", "The shares of the highest filled and the lowest empty state are means over any states that are degenerate with them. Those within 0.3 eV can differ, since a flatter band nearby can outweigh that state.", "The rest of the states lies in shells that aren't named, such as most elements' outer s, or in no orbital, as between the atoms. Most metals' empty p shells aren't projected on, so their neighbours' counts and shares take in part of that weight.", "The d shell of Nd is wide enough to take in part of the neighbours' states, so its weight in the filled states can be too high.", "The remaining notes are on the crystal's structure and ground state.", "Nd is calculated as trivalent, with its 4f electrons held in the core, so their moment and levels are left out. Its PAW file is pslibrary's, regenerated with an added f projector that was set by agreement with VASP.", "The gap in r²SCAN+rVV10 is usually too narrow, but the 4f levels that are left out, above all Pr's and Tb's, can really lie inside a wide gap, and make the real one narrower still."], "structure": {"cell": {"a": 6.591, "b": 6.696, "c": 8.566, "beta": 107.71}, "sites": [["K", "2a", 0.2331, 0, 0.4353], ["Nd", "2a", 0.2706, 0.0131, 0.9467], ["Ge", "2a", 0.2804, 0.4831, 0.1843], ["S", "2a", 0.0823, 0.4804, 0.3467], ["S", "2a", 0.0818, 0.4322, 0.9273], ["S", "2a", 0.4767, 0.7433, 0.7693], ["S", "2a", 0.4833, 0.7525, 0.2157]], "relaxed_in": "r²SCAN+rVV10", "starting_structure": "a calculated one from the Materials Project"}, "values": {"filled_shells": {"K 3p": {"electrons_per_atom": 6.0, "centre_eV": -12.78, "lower_mark_eV": -12.9, "upper_mark_eV": -12.5}, "Nd 5d": {"electrons_per_atom": 1.7, "centre_eV": null, "lower_mark_eV": null, "upper_mark_eV": -0.8}, "Ge 4s": {"electrons_per_atom": 1.1, "centre_eV": -9.76, "lower_mark_eV": -13.6, "upper_mark_eV": -6.5}, "Ge 4p": {"electrons_per_atom": 2.2, "centre_eV": null, "lower_mark_eV": null, "upper_mark_eV": -2.7}, "S 3p": {"electrons_per_atom": 4.7, "centre_eV": -1.75, "lower_mark_eV": -4.2, "upper_mark_eV": -0.5}}, "shares_within_0.3_eV_of_the_valence_band_top_percent": {"S 3p": 95, "Nd 5d": 2, "the rest": 2}, "shares_within_0.3_eV_of_the_conduction_band_bottom_percent": {"Nd 5d": 50, "S 3p": 21, "Ge 4s": 20, "Ge 4p": 1, "the rest": 8}, "shares_of_the_highest_filled_state_percent": {"S 3p": 94, "Nd 5d": 4, "the rest": 2}, "shares_of_the_lowest_empty_state_percent": {"Nd 5d": 53, "S 3p": 20, "Ge 4s": 16, "Ge 4p": 2, "the rest": 9}}, "ground_state": {"method": "r²SCAN+rVV10", "program": "our DFT code", "energy_above_hull_meV_per_atom": 0, "magnetic_order_without_4f_moments": "none"}, "notes_on_the_results": {"notes": ["Part of Nd 5d lies far down, among the s bands, which pull its lower mark down to −11.2 eV, and can pull its centre too, which comes out at −2.96 eV, so neither is given as a value.", "Part of Ge 4p lies far down, among the s bands, which pull its lower mark down to −11.8 eV, and can pull its centre too, which comes out at −6.04 eV, so neither is given as a value.", "The highest energy at which K 3p holds most of the states is −12.68 eV, and the next band begins 0.65 eV above that."]}, "run_times": {"this_property": ["Our DFT code, r²SCAN+rVV10 single point with density of states (14 atoms, 48 k-points, 567-point k-mesh for the density of states): 60 s on 16 vCPUs (AMD EPYC)."]}}